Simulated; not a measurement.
{"formula": "AgRuF7", "space_group": "P2_1/c", "property": "infrared spectrum", "method": {"name": "r²SCAN+rVV10, from the harmonic vibrations at Γ and the Born charges, with those charges from Berry phases, and with the electronic permittivity in HSE06", "program": "dft", "known_error": "In our tests of r²SCAN on 200 measured infrared and Raman lines of 41 crystals, half of the frequencies were within 1.6% and nine in ten within 7%, soft ones worst, but no intensity was compared with a measurement; none of those tests was on a magnet."}, "notes": ["In our tests HSE06's electronic permittivity was 5% below the measured one in MnO, and 7 to 25% below PBEsol+U's in four oxides.", "By symmetry, the optical modes are 27Ag + 27Bg, seen in Raman spectra alone; and 26Au + 25Bu, seen in infrared spectra alone.", "Only a few kinds of bond are examined in naming a mode's motion, so it may also stretch others.", "The lines are at their harmonic, transverse frequencies. Stability away from Γ wasn't calculated. Intensities are areas, averaged over directions and for a mole of the formula as it's written. A relative one has the largest as 100, and is null where symmetry forbids the line. Brackets give the direction of the field that is absorbed. Only the main shares of the kinetic energy are given.", "The remaining notes are on the crystal's structure and ground state.", "A non-collinear magnetic order, of which none was calculated, may be lower.", "Without a U, the gap in r²SCAN+rVV10 of a compound with moments on an open d shell can be several times too narrow.", "r²SCAN+rVV10 can choose the wrong magnetic order, or give one to a crystal that really has none."], "caution": "Some of these results are doubtful; see the notes after them.", "structure": {"cell": {"a": 8.362, "b": 5.349, "c": 11.865, "beta": 112.99}, "sites": [["Ag", "4e", 0.1552, 0.1882, 0.2215], ["Ru", "4e", 0.2868, 0.6943, 0.0563], ["F", "4e", 0.0251, 0.6212, 0.7349], ["F", "4e", 0.0486, 0.7438, 0.4973], ["F", "4e", 0.2741, 0.5267, 0.1957], ["F", "4e", 0.2443, 0.1023, 0.4713], ["F", "4e", 0.3238, -0.0036, 0.1491], ["F", "4e", 0.3053, 0.6311, 0.4294], ["F", "4e", 0.4761, 0.1359, 0.3781]], "relaxed_in": "r²SCAN+rVV10", "starting_structure": "a measured one from the Crystallography Open Database"}, "values": {"infrared_active_lines": 51, "strongest_line_cm-1": 531, "its_intensity_km_per_mol": 536, "total_intensity_km_per_mol": 2822, "highest_polar_longitudinal_frequency_cm-1": 729, "lines": [{"frequency_cm-1": 28, "symmetry": "Ag", "relative_intensity": null, "raman_active": true, "kinetic_energy": "Ag 40%, F 36%, Ru 24%"}, {"frequency_cm-1": 38, "symmetry": "Bg", "relative_intensity": null, "raman_active": true, "kinetic_energy": "Ag 51%, F 37%"}, {"frequency_cm-1": 47, "symmetry": "Bg", "relative_intensity": null, "raman_active": true, "kinetic_energy": "F 58%, Ru 32%"}, {"frequency_cm-1": 47, "symmetry": "Bu (⊥ b)", "relative_intensity": 0, "raman_active": false, "kinetic_energy": "F 64%, Ru 33%"}, {"frequency_cm-1": 53, "symmetry": "Au (∥ b)", "relative_intensity": 0, "raman_active": false, "kinetic_energy": "F 56%, Ru 41%"}, {"frequency_cm-1": 57, "symmetry": "Au (∥ b)", "relative_intensity": 0, "raman_active": false, "kinetic_energy": "Ag 51%, F 42%"}, {"frequency_cm-1": 67, "symmetry": "Bg", "relative_intensity": null, "raman_active": true, "kinetic_energy": "F 48%, Ru 44%"}, {"frequency_cm-1": 68, "symmetry": "Bu (⊥ b)", "relative_intensity": 0, "raman_active": false, "kinetic_energy": "F 77%"}, {"frequency_cm-1": 69, "symmetry": "Ag", "relative_intensity": null, "raman_active": true, "kinetic_energy": "F 56%, Ru 22%, Ag 22%"}, {"frequency_cm-1": 70, "symmetry": "Au (∥ b)", "relative_intensity": 0, "raman_active": false, "kinetic_energy": "F 75%, Ag 19%"}, {"frequency_cm-1": 73, "symmetry": "Ag", "relative_intensity": null, "raman_active": true, "kinetic_energy": "Ag 54%, F 42%"}, {"frequency_cm-1": 82, "symmetry": "Bg", "relative_intensity": null, "raman_active": true, "kinetic_energy": "Ag 51%, F 45%"}, {"frequency_cm-1": 82, "symmetry": "Bu (⊥ b)", "relative_intensity": 3, "raman_active": false, "kinetic_energy": "F 52%, Ag 37%"}, {"frequency_cm-1": 83, "symmetry": "Ag", "relative_intensity": null, "raman_active": true, "kinetic_energy": "F 51%, Ru 37%"}, {"frequency_cm-1": 87, "symmetry": "Au (∥ b)", "relative_intensity": 0, "raman_active": false, "kinetic_energy": "F 77%"}, {"frequency_cm-1": 93, "symmetry": "Ag", "relative_intensity": null, "raman_active": true, "kinetic_energy": "F 67%, Ag 17%, Ru 16%"}, {"frequency_cm-1": 93, "symmetry": "Bg", "relative_intensity": null, "raman_active": true, "kinetic_energy": "F 71%, Ag 19%"}, {"frequency_cm-1": 96, "symmetry": "Bu (⊥ b)", "relative_intensity": 4, "raman_active": false, "kinetic_energy": "F 61%, Ag 32%"}, {"frequency_cm-1": 96, "symmetry": "Ag", "relative_intensity": null, "raman_active": true, "kinetic_energy": "F 66%, Ru 18%, Ag 16%"}, {"frequency_cm-1": 100, "symmetry": "Au (∥ b)", "relative_intensity": 0, "raman_active": false, "kinetic_energy": "F 63%, Ru 20%, Ag 17%"}, {"frequency_cm-1": 104, "symmetry": "Bg", "relative_intensity": null, "raman_active": true, "kinetic_energy": "F 84%"}, {"frequency_cm-1": 108, "symmetry": "Bu (⊥ b)", "relative_intensity": 0, "raman_active": false, "kinetic_energy": "F 74%, Ag 17%"}, {"frequency_cm-1": 114, "symmetry": "Au (∥ b)", "relative_intensity": 0, "raman_active": false, "kinetic_energy": "F 44%, Ag 38%, Ru 17%"}, {"frequency_cm-1": 118, "symmetry": "Ag", "relative_intensity": null, "raman_active": true, "kinetic_energy": "F 76%"}, {"frequency_cm-1": 119, "symmetry": "Bg", "relative_intensity": null, "raman_active": true, "kinetic_energy": "F 75%, Ru 22%"}, {"frequency_cm-1": 127, "symmetry": "Au (∥ b)", "relative_intensity": 0, "raman_active": false, "kinetic_energy": "F 96%"}, {"frequency_cm-1": 128, "symmetry": "Ag", "relative_intensity": null, "raman_active": true, "kinetic_energy": "F 93%"}, {"frequency_cm-1": 139, "symmetry": "Bu (⊥ b)", "relative_intensity": 10, "raman_active": false, "kinetic_energy": "F 86%"}, {"frequency_cm-1": 139, "symmetry": "Au (∥ b)", "relative_intensity": 2, "raman_active": false, "kinetic_energy": "F 65%, Ag 31%"}, {"frequency_cm-1": 141, "symmetry": "Bg", "relative_intensity": null, "raman_active": true, "kinetic_energy": "F 69%, Ag 19%"}, {"frequency_cm-1": 142, "symmetry": "Ag", "relative_intensity": null, "raman_active": true, "kinetic_energy": "F 65%, Ag 30%"}, {"frequency_cm-1": 155, "symmetry": "Bu (⊥ b)", "relative_intensity": 2, "raman_active": false, "kinetic_energy": "F 75%, Ag 22%"}, {"frequency_cm-1": 158, "symmetry": "Ag", "relative_intensity": null, "raman_active": true, "kinetic_energy": "F 87%"}, {"frequency_cm-1": 161, "symmetry": "Au (∥ b)", "relative_intensity": 1, "raman_active": false, "kinetic_energy": "F 86%"}, {"frequency_cm-1": 162, "symmetry": "Bg", "relative_intensity": null, "raman_active": true, "kinetic_energy": "F 79%, Ag 19%"}, {"frequency_cm-1": 174, "symmetry": "Bu (⊥ b)", "relative_intensity": 0, "raman_active": false, "kinetic_energy": "F 59%, Ag 40%"}, {"frequency_cm-1": 176, "symmetry": "Bg", "relative_intensity": null, "raman_active": true, "kinetic_energy": "Ag 49%, F 47%"}, {"frequency_cm-1": 196, "symmetry": "Au (∥ b)", "relative_intensity": 0, "raman_active": false, "kinetic_energy": "F 96%"}, {"frequency_cm-1": 197, "symmetry": "Ag", "relative_intensity": null, "raman_active": true, "kinetic_energy": "F 96%"}, {"frequency_cm-1": 204, "symmetry": "Au (∥ b)", "relative_intensity": 0, "raman_active": false, "kinetic_energy": "F 95%"}, {"frequency_cm-1": 207, "symmetry": "Bu (⊥ b)", "relative_intensity": 0, "raman_active": false, "kinetic_energy": "F 81%"}, {"frequency_cm-1": 207, "symmetry": "Bu (⊥ b)", "relative_intensity": 0, "raman_active": false, "kinetic_energy": "F 98%"}, {"frequency_cm-1": 210, "symmetry": "Ag", "relative_intensity": null, "raman_active": true, "kinetic_energy": "F 86%"}, {"frequency_cm-1": 212, "symmetry": "Bg", "relative_intensity": null, "raman_active": true, "kinetic_energy": "F 96%"}, {"frequency_cm-1": 220, "symmetry": "Bg", "relative_intensity": null, "raman_active": true, "kinetic_energy": "F 87%"}, {"frequency_cm-1": 228, "symmetry": "Bg", "relative_intensity": null, "raman_active": true, "kinetic_energy": "F 97%"}, {"frequency_cm-1": 231, "symmetry": "Bu (⊥ b)", "relative_intensity": 2, "raman_active": false, "kinetic_energy": "F 93%"}, {"frequency_cm-1": 232, "symmetry": "Ag", "relative_intensity": null, "raman_active": true, "kinetic_energy": "F 74%, Ag 19%"}, {"frequency_cm-1": 234, "symmetry": "Au (∥ b)", "relative_intensity": 0, "raman_active": false, "kinetic_energy": "F 59%, Ag 38%"}, {"frequency_cm-1": 236, "symmetry": "Ag", "relative_intensity": null, "raman_active": true, "kinetic_energy": "F 78%, Ag 21%"}, {"frequency_cm-1": 240, "symmetry": "Bg", "relative_intensity": null, "raman_active": true, "kinetic_energy": "F 81%, Ag 16%"}, {"frequency_cm-1": 243, "symmetry": "Au (∥ b)", "relative_intensity": 0, "raman_active": false, "kinetic_energy": "F 90%"}, {"frequency_cm-1": 250, "symmetry": "Au (∥ b)", "relative_intensity": 0, "raman_active": false, "kinetic_energy": "F 97%"}, {"frequency_cm-1": 252, "symmetry": "Bu (⊥ b)", "relative_intensity": 0, "raman_active": false, "kinetic_energy": "F 87%"}, {"frequency_cm-1": 256, "symmetry": "Bu (⊥ b)", "relative_intensity": 0, "raman_active": false, "kinetic_energy": "F 88%"}, {"frequency_cm-1": 257, "symmetry": "Ag", "relative_intensity": null, "raman_active": true, "kinetic_energy": "F 95%"}, {"frequency_cm-1": 260, "symmetry": "Bu (⊥ b)", "relative_intensity": 0, "raman_active": false, "kinetic_energy": "F 91%"}, {"frequency_cm-1": 261, "symmetry": "Bg", "relative_intensity": null, "raman_active": true, "kinetic_energy": "F 93%"}, {"frequency_cm-1": 269, "symmetry": "Ag", "relative_intensity": null, "raman_active": true, "kinetic_energy": "F 86%"}, {"frequency_cm-1": 270, "symmetry": "Au (∥ b)", "relative_intensity": 0, "raman_active": false, "kinetic_energy": "F 78%, Ru 17%"}, {"frequency_cm-1": 270, "symmetry": "Bg", "relative_intensity": null, "raman_active": true, "kinetic_energy": "F 90%"}, {"frequency_cm-1": 272, "symmetry": "Au (∥ b)", "relative_intensity": 5, "raman_active": false, "kinetic_energy": "F 82%, Ru 18%"}, {"frequency_cm-1": 275, "symmetry": "Bu (⊥ b)", "relative_intensity": 1, "raman_active": false, "kinetic_energy": "F 76%, Ru 22%"}, {"frequency_cm-1": 275, "symmetry": "Ag", "relative_intensity": null, "raman_active": true, "kinetic_energy": "F 88%"}, {"frequency_cm-1": 280, "symmetry": "Au (∥ b)", "relative_intensity": 2, "raman_active": false, "kinetic_energy": "F 89%"}, {"frequency_cm-1": 281, "symmetry": "Bu (⊥ b)", "relative_intensity": 3, "raman_active": false, "kinetic_energy": "F 86%"}, {"frequency_cm-1": 281, "symmetry": "Bg", "relative_intensity": null, "raman_active": true, "kinetic_energy": "F 79%, Ru 16%"}, {"frequency_cm-1": 292, "symmetry": "Bg", "relative_intensity": null, "raman_active": true, "kinetic_energy": "F 89%"}, {"frequency_cm-1": 294, "symmetry": "Ag", "relative_intensity": null, "raman_active": true, "kinetic_energy": "F 91%"}, {"frequency_cm-1": 311, "symmetry": "Au (∥ b)", "relative_intensity": 0, "raman_active": false, "kinetic_energy": "F 91%"}, {"frequency_cm-1": 313, "symmetry": "Ag", "relative_intensity": null, "raman_active": true, "kinetic_energy": "F 90%"}, {"frequency_cm-1": 320, "symmetry": "Bu (⊥ b)", "relative_intensity": 12, "raman_active": false, "kinetic_energy": "F 85%"}, {"frequency_cm-1": 320, "symmetry": "Bg", "relative_intensity": null, "raman_active": true, "kinetic_energy": "F 85%"}, {"frequency_cm-1": 325, "symmetry": "Bg", "relative_intensity": null, "raman_active": true, "kinetic_energy": "F 85%"}, {"frequency_cm-1": 325, "symmetry": "Bu (⊥ b)", "relative_intensity": 3, "raman_active": false, "kinetic_energy": "F 84%"}, {"frequency_cm-1": 342, "symmetry": "Ag", "relative_intensity": null, "raman_active": true, "kinetic_energy": "F 76%, Ag 15%"}, {"frequency_cm-1": 344, "symmetry": "Au (∥ b)", "relative_intensity": 0, "raman_active": false, "kinetic_energy": "F 77%"}, {"frequency_cm-1": 461, "symmetry": "Au (∥ b)", "relative_intensity": 16, "raman_active": false, "kinetic_energy": "F 88%"}, {"frequency_cm-1": 461, "symmetry": "Ag", "relative_intensity": null, "raman_active": true, "kinetic_energy": "F 87%"}, {"frequency_cm-1": 482, "symmetry": "Bu (⊥ b)", "relative_intensity": 11, "raman_active": false, "kinetic_energy": "F 87%"}, {"frequency_cm-1": 483, "symmetry": "Bg", "relative_intensity": null, "raman_active": true, "kinetic_energy": "F 89%"}, {"frequency_cm-1": 520, "symmetry": "Bu (⊥ b)", "relative_intensity": 7, "raman_active": false, "kinetic_energy": "F 91%", "motion": "stretches Ru–F"}, {"frequency_cm-1": 520, "symmetry": "Bg", "relative_intensity": null, "raman_active": true, "kinetic_energy": "F 93%", "motion": "stretches Ru–F"}, {"frequency_cm-1": 531, "symmetry": "Ag", "relative_intensity": null, "raman_active": true, "kinetic_energy": "F 92%", "motion": "stretches Ru–F"}, {"frequency_cm-1": 531, "symmetry": "Au (∥ b)", "relative_intensity": 100, "raman_active": false, "kinetic_energy": "F 93%", "motion": "stretches Ru–F"}, {"frequency_cm-1": 554, "symmetry": "Ag", "relative_intensity": null, "raman_active": true, "kinetic_energy": "F 94%", "motion": "stretches Ru–F"}, {"frequency_cm-1": 560, "symmetry": "Bu (⊥ b)", "relative_intensity": 74, "raman_active": false, "kinetic_energy": "F 91%", "motion": "stretches Ru–F"}, {"frequency_cm-1": 563, "symmetry": "Au (∥ b)", "relative_intensity": 1, "raman_active": false, "kinetic_energy": "F 94%", "motion": "stretches Ru–F"}, {"frequency_cm-1": 573, "symmetry": "Bg", "relative_intensity": null, "raman_active": true, "kinetic_energy": "F 94%", "motion": "stretches Ru–F"}, {"frequency_cm-1": 619, "symmetry": "Bg", "relative_intensity": null, "raman_active": true, "kinetic_energy": "F 91%", "motion": "stretches Ru–F"}, {"frequency_cm-1": 620, "symmetry": "Bu (⊥ b)", "relative_intensity": 26, "raman_active": false, "kinetic_energy": "F 91%", "motion": "stretches Ru–F"}, {"frequency_cm-1": 622, "symmetry": "Au (∥ b)", "relative_intensity": 3, "raman_active": false, "kinetic_energy": "F 88%", "motion": "stretches Ru–F"}, {"frequency_cm-1": 625, "symmetry": "Ag", "relative_intensity": null, "raman_active": true, "kinetic_energy": "F 91%", "motion": "stretches Ru–F"}, {"frequency_cm-1": 654, "symmetry": "Bu (⊥ b)", "relative_intensity": 97, "raman_active": false, "kinetic_energy": "F 77%, Ru 23%", "motion": "stretches Ru–F"}, {"frequency_cm-1": 656, "symmetry": "Au (∥ b)", "relative_intensity": 40, "raman_active": false, "kinetic_energy": "F 85%", "motion": "stretches Ru–F"}, {"frequency_cm-1": 659, "symmetry": "Bu (⊥ b)", "relative_intensity": 13, "raman_active": false, "kinetic_energy": "F 81%, Ru 19%", "motion": "stretches Ru–F"}, {"frequency_cm-1": 661, "symmetry": "Ag", "relative_intensity": null, "raman_active": true, "kinetic_energy": "F 82%, Ru 17%", "motion": "stretches Ru–F"}, {"frequency_cm-1": 664, "symmetry": "Bg", "relative_intensity": null, "raman_active": true, "kinetic_energy": "F 83%, Ru 17%", "motion": "stretches Ru–F"}, {"frequency_cm-1": 668, "symmetry": "Au (∥ b)", "relative_intensity": 29, "raman_active": false, "kinetic_energy": "F 80%, Ru 20%", "motion": "stretches Ru–F"}, {"frequency_cm-1": 671, "symmetry": "Bg", "relative_intensity": null, "raman_active": true, "kinetic_energy": "F 73%, Ru 27%", "motion": "stretches Ru–F"}, {"frequency_cm-1": 674, "symmetry": "Ag", "relative_intensity": null, "raman_active": true, "kinetic_energy": "F 72%, Ru 28%", "motion": "stretches Ru–F"}, {"frequency_cm-1": 684, "symmetry": "Bu (⊥ b)", "relative_intensity": 52, "raman_active": false, "kinetic_energy": "F 86%", "motion": "stretches Ru–F"}, {"frequency_cm-1": 692, "symmetry": "Ag", "relative_intensity": null, "raman_active": true, "kinetic_energy": "F 84%, Ru 16%", "motion": "stretches Ru–F"}, {"frequency_cm-1": 703, "symmetry": "Bg", "relative_intensity": null, "raman_active": true, "kinetic_energy": "F 80%, Ru 20%", "motion": "stretches Ru–F"}, {"frequency_cm-1": 721, "symmetry": "Au (∥ b)", "relative_intensity": 0, "raman_active": false, "kinetic_energy": "F 77%, Ru 23%", "motion": "stretches Ru–F"}]}, "ground_state": {"method": "r²SCAN+rVV10", "program": "dft", "energy_above_hull_meV_per_atom": 0, "magnetic_order": "antiferromagnetic"}, "notes_on_the_results": {"notes": ["The second strongest line, at 654 cm⁻¹, is 97% as strong as the strongest, so a small error could make them change places.", "The Born charges, as means over directions and each element's atoms, are 2.34 for Ag, 4.72 for Ru and −1.01 for F. A line's dipole needn't follow from the mean Born charges, since their principal values run from 1.71 to 3.17 for Ag and from −2.77 to 0.19 for F.", "The remaining notes are on the crystal's structure and ground state.", "Its volume ends 6% smaller than in the measured structure from which it began. The calculation leaves out thermal and zero-point expansion.", "The ground state leaves out spin–orbit coupling, which is strong on Ru, and can change or remove the moments, and with them the order and any gap."]}, "run_times": {"this_property": ["r²SCAN+rVV10 finite-difference Γ-point phonons with their ground state (36 atoms, 50 k-points, spin-polarised): 81 min on 16 vCPUs (Intel Xeon).", "r²SCAN+rVV10 single point with Berry-phase polarisation, 55 runs (36 atoms, 140 k-points, spin-polarised): 2.7 to 5.8 min each on 16 vCPUs (Intel Xeon), summing to 3.6 h.", "HSE06 single point (36 atoms, 18 k-points, spin-polarised): 4.4 min on 16 vCPUs (Intel Xeon).", "HSE06 DFPT permittivity and Born charges with their ground state (36 atoms, 18 k-points, further k-points of its own for the field's response, spin-polarised): 30 min on 32 vCPUs (Intel Xeon).", "Together these used 96 vCPU-hours."]}}